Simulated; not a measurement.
{"formula": "NaAlSi2O6", "space_group": "C2/c", "property": "refractive index and optical absorption", "method": {"name": "r²SCAN by independent particles, moved to HSE06's gap, without excitons, local fields, phonons or spin–orbit coupling", "program": "dft", "known_error": "In our tests on 54 crystals with direct gaps over 1.2 eV, it missed the refractive index measured below the gap by 3% on average, while Abbe numbers were about a quarter too high, and absorption near the edge was often only half the measured."}, "notes": ["The onsets share the error of HSE06's gap. In our tests on 19 crystals other than halides to which it gave over 6 eV, HSE06 missed the measured gap, mostly an edge of absorption, by 0.65 eV on average, and was usually too narrow.", "The remaining notes are on the crystal's structure and ground state.", "The gap in r²SCAN is typically 20 to 30% too narrow, by our tests."], "caution": "The crystal's structure or ground state is in some doubt; see the notes after the results.", "values": {"refractive_index_at_long_wavelengths": 1.62, "electronic_permittivity": 2.64, "refractive_index_at_589_nm": 1.63, "refractive_index_at_589_nm_by_polarisation": {"at 31° from c": 1.63, "along b": 1.63, "at 48° from a": 1.64}, "birefringence_at_long_wavelengths": 0.01, "birefringence_at_589_nm": 0.011, "abbe_number": 87, "onset_of_direct_absorption_at_1_per_μm_eV": 7.65, "onset_above_band_gap_eV": 0.22, "onset_of_direct_absorption_at_10_per_μm_eV": 8.68, "direct_absorption_at_589_nm_per_μm": 0, "efficiency_of_an_ideal_solar_cell_0.5_μm_thick_by_direct_absorption_percent": 0.0}, "measured": ["Measured: refractive index 1.66 (jadeite, at 589 nm, mean value).", "Measured: refractive index 1.67 (jadeite, at 589 nm, birefringent, single value).", "Measured: refractive index 1.656 (jadeite, at 589 nm).", "Measured: refractive index 1.66 (jadeite, polycrystal, at 589 nm).", "Measured: size of the birefringence 0.013 (jadeite, at 589 nm).", "Measured: size of the birefringence 0.02 (jadeite, single crystal, at 589 nm)."], "structure": {"cell": {"a": 9.431, "b": 8.562, "c": 5.228, "beta": 107.63}, "sites": [["Na", "4e", 0, 0.1995, 0.25], ["Al", "4e", 0, 0.5936, 0.25], ["Si", "8f", 0.2093, 0.0936, 0.7716], ["O", "8f", 0.1092, 0.4237, 0.1284], ["O", "8f", 0.1385, 0.2635, 0.7055], ["O", "8f", 0.1463, 0.0075, 0.9935]], "relaxed_in": "r²SCAN", "starting_structure": "a measured one from the Crystallography Open Database"}, "ground_state": {"method": "r²SCAN", "program": "dft", "energy_above_hull_meV_per_atom": 0, "magnetic_order": "none"}, "notes_on_the_results": {"notes": ["Every transition is moved up by 1.08 eV, which makes the least direct gap 7.43 eV, as in HSE06. That is also its band gap.", "The transition across r²SCAN's least direct gap, at Γ, is allowed: its Kane energy 2|p|²/m is 1.34 eV, as a mean over polarisations.", "Some polarisation reaches 1 per μm at 7.45 eV, and at 7.97 eV all of them do, a spread of 0.52 eV. The first polarisation lies at 8° from c and the last along b, 90° apart.", "Up to 14 eV, the mean ε₂, smoothed, has a peak of 3.4 at 12.5 eV.", "The remaining notes are on the crystal's structure and ground state.", "Learned potentials relaxed some other structures of this formula and put them higher, and DFT didn't calculate them, so one may still be lower."]}, "run_times": {"this_property": ["HSE06 single point with band energies (20 atoms, 30 k-points, bands at 5 k-points): 17 s on 16 vCPUs (AMD EPYC).", "r²SCAN single point with independent-particle optics, 2 runs (20 atoms, 90 k-points): 15 s (1 k-point for the optics, 36 empty bands) and 3.4 min (53 empty bands) on 4 vCPUs (AMD EPYC).", "Together these used 19 vCPU-minutes."]}}